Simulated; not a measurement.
{"formula": "NiRu2Ga3", "space_group": "Cmmm", "property": "relaxed structure and formation energy", "method": {"name": "r²SCAN", "program": "dft", "known_error": "On alloys and other crystals with few anions or none in our tests, it missed measured formation enthalpies by 0.05 eV per atom and volumes by 1.5% on average. Its competing phases and elements may have used one too. Put on one zero, their energies agreed within 0.13 meV per atom in nine of ten, but about one magnetic run in fifty ended in another state."}, "notes": ["A learned potential took the relaxation's first steps, and DFT finished it. No distortion of lower symmetry was looked for, except any that an order of spins or orbitals brings, so the crystal may be unstable against one.", "The hull is built from a list of measured and predicted phases of these elements, in the same method. Most of those were relaxed by a learned potential and then loosely by DFT, which in a few left the potential's cell as it was.", "In our tests the cohesive energies of 22 transition metals missed by 0.4 eV per atom on average, and a compound carries its elements' errors in proportion.", "The states at the Fermi level are averaged over about 0.1 eV.", "A label such as Ga1 counts that element's sites, in the structure's order.", "The formation energy is relative to ferromagnetic fcc Ni, hcp Ru and α-Ga.", "Our list of phases has no other structure of this formula, so none was compared."], "values": {"formation_energy_eV_per_atom": -0.408, "energy_above_hull_meV_per_atom": 0, "cohesive_energy_eV_per_atom": 4.7, "band_gap_eV": 0.0, "states_at_fermi_level_per_eV_per_atom": 0.22, "unenhanced_sommerfeld_coefficient_mJ_per_K2_per_mol_of_atoms": 0.52, "density_g_per_cm3": 9.98, "volume_Å3_per_atom": 13.03, "magnetic_order": "none", "dimensions_of_bonding": 3, "is_polar": false, "nearest_neighbours_Å": {"Ru–Ga": 2.51, "Ni–Ga": 2.56}, "neighbours": {"Ni": "8 Ga (4 at 2.56 and 4 at 2.59 Å) and 4 Ru at 2.86 Å", "Ru": "8 Ga (2 at 2.51, 4 at 2.56 and 2 at 2.64 Å), 2 Ni at 2.86 Å and 4 Ru (2 at 3.05 and 2 at 3.06 Å)", "Ga1": "4 Ru at 2.51 Å, 4 Ni at 2.56 Å and 4 Ga at 2.93 Å", "Ga2": "6 Ru (4 at 2.56 and 2 at 2.64 Å), 2 Ni at 2.59 Å and 4 Ga (2 at 2.91 and 2 at 2.93 Å)"}, "shortest_distances_of_other_pairs_Å": {"Ni–Ni": 3.06}, "lowest_mixture_of_other_formulas": [{"formula": "NiRu3Ga4", "space_group": "Pmmm", "share_of_atoms": 0.667, "formation_energy_eV_per_atom": -0.385, "structure_is_from": "Alexandria"}, {"formula": "NiRuGa2", "space_group": "P4/mmm", "share_of_atoms": 0.333, "formation_energy_eV_per_atom": -0.397, "structure_is_from": "OQMD"}], "energy_above_that_mixture_meV_per_atom": -19}, "structure": {"cell": {"a": 4.108, "b": 12.458, "c": 3.056}, "sites": [["Ni", "2a", 0, 0, 0], ["Ru", "4i", 0, 0.3406, 0], ["Ga", "2c", 0.5, 0, 0.5], ["Ga", "4j", 0, 0.1675, 0.5]], "relaxed_in": "r²SCAN", "before_relaxation": {"source": "a guess, made by putting other elements into another crystal's structure, and relaxing or resizing it with learned potentials", "space_group": "Cmmm", "cell": {"a": 4.105, "b": 12.468, "c": 3.06}, "sites": [["Ni", "2a", 0, 0, 0], ["Ru", "4i", 0, 0.3396, 0], ["Ga", "2c", 0.5, 0, 0.5], ["Ga", "4j", 0, 0.1668, 0.5]]}}, "notes_on_the_results": {"notes": ["The relaxed crystal is itself among the listed phases, one built by analogy with a form of LiRu₂Ga₃.", "No lower state came from starting with parallel spins."]}, "run_times": {"relaxation_and_ground_state": ["The learned potential PET-OMat, first guess at the structure, which DFT may not use (6 atoms): 7 s on 4 vCPUs (AMD EPYC).", "r²SCAN single point, 5 runs (6 atoms): from 7 s (384 k-points, light settings) to 18 s (1,056 k-points) on 4 vCPUs (AMD EPYC), summing to 61 s.", "r²SCAN relaxation (6 atoms, 432 k-points, 6 steps): 15 s on 4 vCPUs (AMD EPYC).", "r²SCAN single point with band energies (6 atoms, 560 k-points, bands at 432 k-points): 9 s on 16 vCPUs (AMD EPYC).", "Together these used 7.9 vCPU-minutes."]}}